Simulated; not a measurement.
{"formula": "C15H10Cl3HgN3O", "space_group": "P-1", "property": "relaxed structure and formation energy", "method": {"name": "r²SCAN+rVV10", "program": "dft", "known_error": "On molecular and organic crystals with hydrogen in our tests, none with a Hubbard U, it put 14 formation energies 0.1 eV per atom below their measured enthalpies, and made volumes 5% too small, on average. Its competing phases and elements may have used any of our builds. Put on one zero, their energies agreed within 0.13 meV per atom in nine of ten, but about one magnetic run in fifty ended in another state."}, "notes": ["The values with spin–orbit coupling rest on a further run, with no atom moved. All the others leave it out.", "The hull is built from a list of measured and predicted phases of these elements, in the same method. Most of those were relaxed by a learned potential and then loosely by DFT, which in a few left the potential's cell as it was.", "The formation energy leaves out zero-point energy, which matters with so much hydrogen, and in our tests those of compounds rich in N–H bonds lay 0.06 to 0.19 eV per atom below their measured enthalpies.", "The cohesive energy is relative to free atoms, and not to free molecules.", "An organic compound can lie far above the hull and still keep, since its bonds change only over high barriers.", "The groups are judged by their atoms' distances, and leave out bonds to metals.", "A label such as C1 counts that element's sites, in the structure's order.", "Our list of phases has no other structure of this formula, so none was compared.", "In a crystal of molecules, the gap in r²SCAN+rVV10 was typically 35 to 45% narrower than by G₀W₀ in our tests."], "values": {"formation_energy_eV_per_atom": -0.132, "energy_above_hull_meV_per_atom": 275, "cohesive_energy_eV_per_atom": 5.01, "band_gap_eV": 2.1, "gap_is_direct": false, "least_direct_gap_eV": 2.14, "density_g_per_cm3": 2.45, "volume_Å3_per_atom": 11.39, "magnetic_order": "none", "formation_energy_with_spin_orbit_eV_per_atom": -0.132, "band_gap_with_spin_orbit_eV": 2.1, "least_direct_gap_with_spin_orbit_eV": 2.14, "covalent_groups_of_non_metals_per_formula_unit": {"C15H10ClN3O": 1}, "dimensions_of_bonding": 0, "is_polar": false, "nearest_neighbours_Å": {"N–H": 1.02, "C–H": 1.08, "C–O": 1.23, "C–N": 1.32, "C–C": 1.37, "C–Cl": 1.74, "Hg–Cl": 2.33}, "neighbours": {"Hg": "2 Cl at 2.33 and 2.34 Å, 1 N at 2.52 Å and 1 O at 2.84 Å [HgCl₂NO, with angles of 74 to 167°]", "C1, C2 and C3": "1 H at 1.08 Å, 1 N at 1.32 to 1.33 Å and 1 C at 1.39 Å (N–C–C 120 to 121°)", "C4 and C12": "1 N at 1.34 to 1.39 Å and 2 C at 1.38 to 1.49 Å", "C5": "1 O at 1.23 Å, 1 N at 1.35 Å and 1 C at 1.49 Å", "C6": "2 C at 1.37 and 1.42 Å (122° apart) and 1 Cl at 1.74 Å", "C7, C8, C9, C10, C14 and C15": "1 H at 1.08 to 1.09 Å and 2 C at 1.37 to 1.41 Å (C–C–C 120 to 121°)", "C11 and C13": "3 C at 1.41 to 1.43 Å", "O": "1 C at 1.23 Å and 1 Hg at 2.84 Å (C–O–Hg 108°)", "N1": "2 C at 1.33 Å (118° apart) and 1 Hg at 2.52 Å", "N2": "2 C at 1.32 and 1.34 Å (117° apart)", "N3": "1 H at 1.02 Å and 2 C at 1.35 and 1.39 Å (C–N–C 130°)", "H1, H2, H3, H4, H6, H7, H8, H9 and H10": "1 C at 1.08 to 1.09 Å", "H5": "1 N at 1.02 Å, facing 1 N at 2.02 Å (N–H···N 115°)", "Cl1 and Cl3": "1 Hg at 2.33 to 2.34 Å", "Cl2": "1 C at 1.74 Å"}, "lowest_mixture_of_other_formulas": [{"formula": "C", "share_of_atoms": 0.429}, {"formula": "NH4Cl", "space_group": "P-43m", "share_of_atoms": 0.424, "formation_energy_eV_per_atom": -0.706, "structure_is_from": "the Materials Project"}, {"formula": "C3H3O3N3", "space_group": "C2/c", "share_of_atoms": 0.081, "formation_energy_eV_per_atom": -0.711, "structure_is_from": "the Materials Project"}, {"formula": "HgCl", "space_group": "I4/mmm", "share_of_atoms": 0.04, "formation_energy_eV_per_atom": -0.738, "structure_is_from": "the Materials Project"}, {"formula": "CO2", "space_group": "Pa-3", "share_of_atoms": 0.015, "formation_energy_eV_per_atom": -1.384, "structure_is_from": "the Materials Project"}, {"formula": "Hg", "share_of_atoms": 0.01}], "energy_above_that_mixture_meV_per_atom": 275}, "structure": {"cell": {"a": 7.362, "b": 9.559, "c": 11.316, "alpha": 77.62, "beta": 82.13, "gamma": 75.89}, "sites": [["Hg", "2i", 0.0571, 0.4338, 0.1803], ["C", "2i", 0.0197, 0.0995, 0.7136], ["C", "2i", 0.0362, 0.7775, 0.2314], ["C", "2i", 0.1103, 0.3551, 0.6078], ["C", "2i", 0.1637, 0.2325, 0.5534], ["C", "2i", 0.276, 0.2382, 0.4327], ["C", "2i", 0.3414, 0.0378, 0.9003], ["C", "2i", 0.3627, 0.8955, 0.8869], ["C", "2i", 0.3958, 0.805, 0.3821], ["C", "2i", 0.4145, 0.2839, 0.8289], ["C", "2i", 0.4181, 0.6626, 0.3673], ["C", "2i", 0.4284, 0.1387, 0.8146], ["C", "2i", 0.445, 0.0596, 0.3022], ["C", "2i", 0.4679, 0.9096, 0.2915], ["C", "2i", 0.4724, 0.8455, 0.7865], ["C", "2i", 0.4905, 0.3814, 0.7404], ["O", "2i", 0.3016, 0.3546, 0.3691], ["N", "2i", 0.0119, 0.3482, 0.7162], ["N", "2i", 0.1205, 0.1043, 0.6072], ["N", "2i", 0.3407, 0.1026, 0.4055], ["H", "2i", 0.0163, 1.0041, 0.2436], ["H", "2i", 0.1187, 0.7804, 0.1443], ["H", "2i", 0.1497, 0.4578, 0.5659], ["H", "2i", 0.2942, 0.8204, 0.9529], ["H", "2i", 0.2894, 0.0256, 0.4687], ["H", "2i", 0.3197, 0.8341, 0.4657], ["H", "2i", 0.3423, 0.3183, 0.9113], ["H", "2i", 0.3615, 0.5845, 0.4378], ["H", "2i", 0.479, 0.4925, 0.7527], ["H", "2i", 0.4873, 0.7332, 0.777], ["Cl", "2i", 0.1143, 0.7179, 0.6852], ["Cl", "2i", 0.1973, 0.0974, 0.0233], ["Cl", "2i", 0.2366, 0.5457, 0.0176]], "relaxed_in": "r²SCAN+rVV10", "before_relaxation": {"source": "a measured one from the Crystallography Open Database", "space_group": "P-1", "cell": {"a": 7.749, "b": 9.645, "c": 11.353, "alpha": 77.81, "beta": 81.54, "gamma": 76.84}, "sites": [["Hg", "2i", 0.0588, 0.4327, 0.1832], ["C", "2i", 0.0228, 0.1029, 0.7149], ["C", "2i", 0.0322, 0.7737, 0.2339], ["C", "2i", 0.1149, 0.3541, 0.6061], ["C", "2i", 0.1683, 0.2325, 0.5525], ["C", "2i", 0.2781, 0.2349, 0.4336], ["C", "2i", 0.3468, 0.0337, 0.897], ["C", "2i", 0.366, 0.8944, 0.8831], ["C", "2i", 0.3927, 0.8077, 0.3799], ["C", "2i", 0.4143, 0.2796, 0.8265], ["C", "2i", 0.4147, 0.667, 0.3658], ["C", "2i", 0.4299, 0.1354, 0.8116], ["C", "2i", 0.4461, 0.0598, 0.3044], ["C", "2i", 0.4668, 0.9123, 0.2923], ["C", "2i", 0.4711, 0.8454, 0.7816], ["C", "2i", 0.4894, 0.3763, 0.7404], ["O", "2i", 0.3016, 0.3496, 0.3697], ["N", "2i", 0.0152, 0.3492, 0.7138], ["N", "2i", 0.1235, 0.104, 0.6085], ["N", "2i", 0.3413, 0.1015, 0.4081], ["H", "2i", 0.0112, 0.9826, 0.2445], ["H", "2i", 0.1045, 0.778, 0.1607], ["H", "2i", 0.1486, 0.4403, 0.567], ["H", "2i", 0.3095, 0.8309, 0.9409], ["H", "2i", 0.3136, 0.0316, 0.4632], ["H", "2i", 0.3268, 0.8356, 0.4495], ["H", "2i", 0.3517, 0.3092, 0.8964], ["H", "2i", 0.3668, 0.6004, 0.4259], ["H", "2i", 0.4774, 0.4709, 0.7517], ["H", "2i", 0.4845, 0.7497, 0.7727], ["Cl", "2i", 0.1064, 0.716, 0.6858], ["Cl", "2i", 0.2083, 0.0903, 0.0209], ["Cl", "2i", 0.2329, 0.5397, 0.0224]]}}, "measured": ["Measured at 298 K: a = 7.749 Å, b = 9.645 Å, c = 11.353 Å, α = 77.81°, β = 81.54° and γ = 76.84° (Khavasi and Kavand, CrystEngComm, 2016; COD 7226152). The relaxed volume is 6.5% smaller. In the measured cell, the relaxed fractional coordinates put every atom but H within 0.11 Å of its measured place, and every H within 0.22 Å. A measured place of H is often rough, above all where it was found with X-rays, which hardly see H and put it too near the atom that it is bonded to."], "notes_on_the_results": {"notes": ["DFT reaches this structure both by itself and after a learned potential has taken the relaxation's first steps. No distortion of lower symmetry was looked for, except any that an order of spins or orbitals brings, so the crystal may be unstable against one.", "Its volume ends 6% smaller than in the measured structure from which it began. The calculation leaves out thermal and zero-point expansion.", "The strongest bonds, judged by their lengths, form separate HgC₁₅ON₃H₁₀Cl₃ groups, and the shortest contact between those is H–H at 2.36 Å. Between atoms other than H it is Hg–O at 2.84 Å.", "The formation energy is relative to solid Hg, graphite, O₂ molecules, N₂ molecules, H₂ molecules and Cl₂ molecules.", "No moments survive from a start with parallel spins.", "The band gap is indirect, from the zone-boundary point k = (0.5, 0, 0) to the zone-boundary point k = (0.5, 0, 0.5). At their nearest, the two edges' k-points lie 0.29 Å⁻¹ apart. The least direct gap lies at the zone-boundary point k = (0.5, 0, 0). Here k is in the reciprocal axes of the conventional cell."]}, "run_times": {"relaxation_and_ground_state": ["The learned potential PET-MAD, first guess at the structure, which DFT may not use (66 atoms): 49 s on 4 vCPUs (AMD EPYC).", "r²SCAN+rVV10 single point, 3 runs (66 atoms): from 15 s (8 k-points) to 36 s (12 k-points, spin-polarised) on 16 vCPUs (Intel Xeon), summing to 76 s.", "r²SCAN+rVV10 relaxation, 5 runs (66 atoms): from 21 s (12 k-points, 2 steps) to 60 s (12 k-points, 15 steps) on 16 vCPUs (Intel Xeon), summing to 2.8 min.", "r²SCAN+rVV10 single point with band energies, 3 runs (66 atoms, 12 k-points): from 27 s (bands at 45 k-points) to 30 s (bands at 15 k-points) on 16 vCPUs (Intel Xeon), summing to 87 s.", "r²SCAN+rVV10+SOC single point with band energies (66 atoms, 8 k-points, bands at 14 k-points): 35 s on 16 vCPUs (Intel Xeon).", "Together these used 1.7 vCPU-hours."]}}